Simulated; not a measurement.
{"formula": "Ta5W4Ru", "space_group": "P4/mmm", "property": "Mössbauer parameters", "of": {"nucleus": "99Ru"}, "method": {"name": "r²SCAN", "program": "dft", "known_error": "In our tests its isomer shifts missed 11 measured ones by 0.06 mm/s on average, of a range of 1.9."}, "notes": ["The parameters are for atoms at rest. Velocities are for the γ ray of 89.4 keV. The coupling is eQVzz, for the excited level's tabulated quadrupole moment Q of +231 mb (Stone, IAEA, INDC(NDS)-0833, 2021).", "The isomer shift is against Ru metal, from the density at the nucleus by a straight line that is fitted to the measured shifts of 11 sites. Four of those are complex ions, which we calculated in salts of our own choice. We haven't compared this nucleus's calculated couplings with measured ones.", "Spin–orbit coupling is left out, which can move the gradients at and beside Ta and W. In our tests it moved some heavy elements' by next to nothing, and Bi's in Bi₂Se₃ by over half."], "values": {"sites": {"Ru": {"isomer_shift_mm_per_s": -0.05, "quadrupole_coupling_mm_per_s": -0.51, "Vzz_1e21_V_per_m2": -6.52, "asymmetry": 0, "Vzz_axis": "along c"}}}, "structure": {"cell": {"a": 3.209, "c": 16.104}, "sites": [["Ta", "1a", 0, 0, 0], ["Ta", "2g", 0, 0, 0.202], ["Ta", "2g", 0, 0, 0.401], ["W", "2h", 0.5, 0.5, 0.1005], ["W", "2h", 0.5, 0.5, 0.3024], ["Ru", "1d", 0.5, 0.5, 0.5]], "relaxed_in": "r²SCAN", "starting_structure": "a calculated one from the Open Quantum Materials Database"}, "ground_state": {"method": "r²SCAN", "program": "dft", "energy_above_hull_meV_per_atom": 13, "magnetic_order": "none"}, "notes_on_the_results": {"notes": ["By Löwdin's projections, Ru's d orbitals hold 7.33 electrons, and dxy + dx²−y² − (dxz + dyz)/2 − dz² is +0.03, with z along the axis of Vzz. These counts move charge from anions to cations, so they compare only between sites with like neighbours, and to about 0.03 electron. A positive imbalance makes Vzz more positive, but uneven p orbitals, which aren't counted, often outweigh it."]}, "run_times": {"this_property": ["r²SCAN single point with electric field gradients, 2 runs (10 atoms): 12 s (1,176 k-points) and 14 s (2,400 k-points) on 16 vCPUs (AMD EPYC).", "r²SCAN single point (10 atoms, 512 k-points): 24 s on 4 vCPUs (AMD EPYC).", "Together these used 8.5 vCPU-minutes."]}}